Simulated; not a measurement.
{"formula": "Mn2Au", "space_group": "I4/mmm", "property": "magnetic moments under pressure", "method": {"name": "r²SCAN, from cells of slightly less and more volume with the shape and atoms relaxed, at 0 K", "program": "dft", "known_error": "In our tests of r²SCAN on three strongly magnetic metals, the net moment's fall with pressure was within 12% of the measured one in two of them, but three times too small in YFe₂, and in 29 crystals whose d ln m/d ln V was 1 or more, another meta-GGA found no magnetic order in half, and typically differed by a factor of two in the rest."}, "notes": ["r²SCAN can give V, Cr or Mn moments that are too large, or that the real metal lacks, and may then make it far too soft. In one test, on ten metals in which a third or more of the atoms were of those elements and had at least 1 μB, three bulk moduli were 24 to 43% below the measured ones, and the rest within 18%.", "The values leave out spin–orbit coupling.", "The remaining notes are on the crystal's structure and ground state.", "r²SCAN can give a metal moments that are too large, or that the real one lacks, and can choose the wrong order.", "r²SCAN's large moments on Mn made several metals' volumes over 5% too large in our tests."], "values": {"log_moment_slope_with_log_volume": 0.5, "hydrostatic_bulk_modulus_GPa": 111}, "structure": {"cell": {"a": 3.324, "c": 8.479}, "sites": [["Mn", "4e", 0, 0, 0.3316], ["Au", "2a", 0, 0, 0]], "relaxed_in": "r²SCAN", "starting_structure": "a measured one from the Crystallography Open Database"}, "ground_state": {"method": "r²SCAN", "program": "dft", "energy_above_hull_meV_per_atom": 0, "magnetic_order": "antiferromagnetic"}, "notes_on_the_results": {"notes": ["With 2% less and more volume (steps of 0.02 in ln V), and the shape and atoms relaxed, in the same magnetic order, the pressure changes by +2.34 and −2.12 GPa, which is a bulk modulus of 111 GPa. Each 1% of volume changes a by 0.37% and c by 0.27%.", "The integral of the spin density's size, which is 2.83 μB per atom, changes by −1.01% when squeezed and by +0.98% when stretched, so d ln m/d ln V is 0.50."]}, "run_times": {"this_property": ["r²SCAN relaxation in a fixed cell, 5 runs (3 atoms, 4,608 k-points, spin-polarised): from 8 s (1 step) to 25 s (3 steps) on 16 vCPUs (AMD EPYC), summing to 77 s."]}}